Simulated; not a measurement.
{"formula": "FrTmHgSe3", "space_group": "Cmcm", "property": "band gap", "method": {"name": "HSE06, without phonons or spin–orbit coupling, but for the values that name the coupling", "program": "our DFT code", "known_error": "In our tests on six semiconductors with 4f electrons in the core, HSE06's gap was narrower than the measured one, mostly an edge of absorption, by 0.35 eV on average and by up to 0.6."}, "notes": ["Real 4f levels can lie within the gap, and absorb light below it.", "The remaining notes are on the crystal's structure and ground state.", "Nearly all the compounds of Fr from which the hull is built are copies of like elements' compounds, so a missing competing phase is likelier than usual.", "Tm is calculated as trivalent, with its 4f electrons held in the core, so their moment and levels are left out. Its PAW file is pslibrary's, regenerated with an added f projector that was set by agreement with VASP.", "Tm's empty 4f level may really lie below the conduction band, and narrow the gap.", "The ground state's values with spin–orbit coupling are our DFT code's without it, plus the changes that VASP finds in r²SCAN, since our DFT code can't add it with our PAW files that hold 4f electrons in the core."], "caution": "The crystal's structure or ground state is in some doubt; see the notes after the results.", "values": {"band_gap_eV": 2.25, "gap_type": "direct", "valence_top_at": "Γ", "conduction_bottom_at": "Γ", "least_direct_gap_eV": 2.25, "band_gap_with_spin_orbit_eV": 2.15, "least_direct_gap_with_spin_orbit_eV": 2.15}, "structure": {"cell": {"a": 4.192, "b": 16.191, "c": 10.946}, "sites": [["Fr", "4c", 0, 0.2566, 0.25], ["Tm", "4a", 0, 0, 0], ["Hg", "4c", 0, 0.5502, 0.25], ["Se", "4c", 0, 0.9431, 0.25], ["Se", "8f", 0, 0.382, 0.5362]], "relaxed_in": "r²SCAN+rVV10", "starting_structure": "a guess, made by putting other elements into another crystal's structure, with its cell estimated from like compounds, by learned potentials and a fit to DFT's volumes"}, "ground_state": {"method": "r²SCAN+rVV10", "program": "our DFT code", "energy_above_hull_meV_per_atom": 1, "band_gap_eV": 1.77, "band_gap_with_spin_orbit_eV": 1.66, "magnetic_order_without_4f_moments": "none"}, "notes_on_the_results": {"notes": ["The gap with spin–orbit coupling is HSE06's, less the 0.10 eV that the coupling takes from the gap in VASP's r²SCAN on this structure. That is only an estimate, and may be too wide, since VASP's band edges weren't searched for. The least direct gap with it is estimated in the same way. The coupling can't be added in our DFT code, since our PAW files with 4f electrons in the core are only scalar-relativistic.", "The remaining notes are on the crystal's structure and ground state.", "The ground state's band edges weren't searched for again with spin–orbit coupling, so its gap with that may be too wide."]}, "run_times": {"this_property": ["Our DFT code, HSE06 single point with band energies (12 atoms, 24 k-points, bands at 2 k-points): 2.4 min on 32 vCPUs (Intel Xeon)."]}}